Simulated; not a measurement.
{"formula": "Sr2PtAuIn4", "space_group": "Amm2", "property": "relaxed structure and formation energy", "method": {"name": "r²SCAN", "program": "dft", "known_error": "On alloys and other crystals with few anions or none in our tests, it missed measured formation enthalpies by 0.05 eV per atom and volumes by 1.5% on average. Its competing phases and elements may have used any of our builds. Put on one zero, their energies agreed within 0.13 meV per atom in nine of ten, but about one magnetic run in fifty ended in another state."}, "notes": ["A learned potential took the relaxation's first steps, and DFT finished it. No distortion of lower symmetry was looked for, except any that an order of spins or orbitals brings, so the crystal may be unstable against one.", "The values with spin–orbit coupling rest on a further run, with no atom moved. All the others leave it out.", "The hull is built from a list of measured and predicted phases of these elements, in the same method. Most of those were relaxed by a learned potential and then loosely by DFT, which in a few left the potential's cell as it was.", "In our tests the cohesive energies of 22 transition metals missed by 0.4 eV per atom on average, and a compound carries its elements' errors in proportion.", "The states at the Fermi level are averaged over about 0.1 eV.", "A label such as Sr1 counts that element's sites, in the structure's order.", "The formation energy is relative to fcc Sr (ferromagnetic in r²SCAN, unlike the real metal; the moments lower that metal by about 8 meV per Sr atom), fcc Pt, fcc Au and tetragonal In.", "Our list of phases has no other structure of this formula, so none was compared."], "values": {"formation_energy_eV_per_atom": -0.714, "energy_above_hull_meV_per_atom": 7, "cohesive_energy_eV_per_atom": 3.5, "band_gap_eV": 0.0, "states_at_fermi_level_per_eV_per_atom": 0.4, "unenhanced_sommerfeld_coefficient_mJ_per_K2_per_mol_of_atoms": 0.94, "density_g_per_cm3": 8.47, "volume_Å3_per_atom": 25.16, "magnetic_order": "none", "formation_energy_with_spin_orbit_eV_per_atom": -0.715, "band_gap_with_spin_orbit_eV": 0.0, "states_at_fermi_level_with_spin_orbit_per_eV_per_atom": 0.4, "dimensions_of_bonding": 3, "is_polar": true, "nearest_neighbours_Å": {"Pt–In": 2.79, "Au–In": 2.84, "Sr–Pt": 3.15, "Sr–Au": 3.19}, "neighbours": {"Sr1": "3 Pt (1 at 3.15 and 2 at 3.36 Å) and 10 In (4 at 3.41, 2 at 3.58 and 4 at 3.62 Å)", "Sr2": "3 Au (1 at 3.19 and 2 at 3.33 Å) and 10 In (4 at 3.46, 2 at 3.60 and 4 at 3.66 Å)", "Pt": "6 In (2 at 2.79 and 4 at 2.84 Å) and 3 Sr (1 at 3.15 and 2 at 3.36 Å)", "Au": "6 In (2 at 2.84 and 4 at 2.89 Å) and 3 Sr (1 at 3.19 and 2 at 3.33 Å)", "In1": "2 Pt at 2.84 Å, 1 Au at 2.84 Å, 4 In (1 at 3.02, 2 at 3.32 and 1 at 3.45 Å) and 5 Sr (2 at 3.46, 1 at 3.58 and 2 at 3.62 Å)", "In2": "1 Pt at 2.79 Å, 2 Au at 2.89 Å, 4 In (1 at 3.17, 2 at 3.32 and 1 at 3.45 Å) and 5 Sr (2 at 3.41, 1 at 3.60 and 2 at 3.66 Å)"}, "lowest_mixture_of_other_formulas": [{"formula": "SrPtIn2", "space_group": "Cmcm", "share_of_atoms": 0.5, "formation_energy_eV_per_atom": -0.8, "structure_is_from": "the Materials Project"}, {"formula": "Sr2Au3In4", "space_group": "P-62m", "share_of_atoms": 0.375, "formation_energy_eV_per_atom": -0.649, "structure_is_from": "the Materials Project"}, {"formula": "SrIn2", "space_group": "P6_3/mmc", "share_of_atoms": 0.125, "formation_energy_eV_per_atom": -0.621, "structure_is_from": "the Materials Project"}], "energy_above_that_mixture_meV_per_atom": 7}, "structure": {"cell": {"a": 7.872, "b": 4.549, "c": 11.243}, "sites": [["Sr", "2a", 0, 0, 0], ["Sr", "2b", 0.5, 0, 0.126], ["Pt", "2a", 0, 0, 0.2799], ["Au", "2b", 0.5, 0, 0.8424], ["In", "4c", 0.1918, 0, 0.7115], ["In", "4c", 0.2986, 0, 0.4137]], "relaxed_in": "r²SCAN", "before_relaxation": {"source": "a calculated one from the Open Quantum Materials Database", "space_group": "Amm2", "cell": {"a": 7.978, "b": 4.564, "c": 11.137}, "sites": [["Sr", "2a", 0, 0, 0], ["Sr", "2b", 0.5, 0, 0.1267], ["Pt", "2a", 0, 0, 0.2818], ["Au", "2b", 0.5, 0, 0.8417], ["In", "4c", 0.1921, 0, 0.7098], ["In", "4c", 0.2978, 0, 0.4167]]}}, "notes_on_the_results": {"notes": ["No moments survive from a start with parallel spins."]}, "run_times": {"relaxation_and_ground_state": ["The learned potential PET-MAD, first guess at the structure, which DFT may not use (8 atoms): 18 s on 4 vCPUs (AMD EPYC).", "r²SCAN single point, 4 runs (8 atoms): from 11 s (48 k-points, spin-polarised) to 33 s (540 k-points) on 4 vCPUs (AMD EPYC), summing to 83 s.", "r²SCAN relaxation (8 atoms, 240 k-points, 6 steps): 17 s on 16 vCPUs (AMD EPYC).", "r²SCAN single point with band energies (8 atoms, 240 k-points, bands at 217 k-points): 23 s on 16 vCPUs (AMD EPYC).", "r²SCAN single point with density of states (8 atoms, 108 k-points, 864-point k-mesh for the density of states): 12 s on 16 vCPUs (AMD EPYC).", "r²SCAN+SOC single point with density of states (8 atoms, 108 k-points, 864-point k-mesh for the density of states): 43 s on 16 vCPUs (AMD EPYC).", "Together these used 32 vCPU-minutes."]}}